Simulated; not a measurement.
{"formula": "K2SnBr6", "space_group": "P4/mnc", "property": "lattice thermal conductivity", "of": {"temperature_K": 300}, "method": {"name": "harmonic phonons by finite displacements in r²SCAN+rVV10", "program": "Our DFT code for the forces and phonopy 4.13 for the interpolation, with our own scripts for the force constants and sums", "known_error": "In our tests of r²SCAN, 11 of 136 crystals with a measured structure had an imaginary mode, and in 7 crystals whose lowest mode was at 20i to 73i cm⁻¹, VASP's lay within 9 cm⁻¹ of it."}, "notes": ["The values leave out spin–orbit coupling.", "The remaining notes are on the crystal's structure and ground state.", "The gap of a halide in r²SCAN+rVV10 is typically 25 to 35% too narrow, by our tests."], "values": {"conductivity_W_per_m_K": null}, "structure": {"cell": {"a": 7.227, "c": 10.944}, "sites": [["K", "4d", 0, 0.5, 0.25], ["Sn", "2a", 0, 0, 0], ["Br", "4e", 0, 0, 0.2406], ["Br", "8h", 0.1988, 0.3016, 0]], "relaxed_in": "r²SCAN+rVV10", "starting_structure": "a calculated one from the Open Quantum Materials Database"}, "ground_state": {"method": "r²SCAN+rVV10", "program": "our DFT code", "energy_above_hull_meV_per_atom": 0, "magnetic_order": "none"}, "notes_on_the_results": {"notes": ["No conductivity was calculated, since the Boltzmann equation needs every phonon to be real.", "There are imaginary modes at 1 of the 6 wavevectors that were calculated. The lowest calculated mode is 19i cm⁻¹ at Γ. It has 77% of its kinetic energy on Br and 23% on K. So the crystal would probably distort at 0 K, unless zero-point motion prevents it. Heat can make such a structure stable, which harmonic phonons can't show."]}, "run_times": {"this_property": ["Our DFT code, r²SCAN+rVV10 single point (18 atoms, 64 k-points): 24 s on 4 vCPUs (AMD EPYC).", "Our DFT code, r²SCAN+rVV10 single point, 39 runs: from 14 s (18 atoms, 64 k-points) to 47 s (36 atoms, 32 k-points) on 16 vCPUs, summing to 21 min.", "Our DFT code, r²SCAN DFPT permittivity and Born charges with their ground state (18 atoms, 36 k-points, further k-points of its own for the field's response): 26 s on 16 vCPUs (AMD EPYC).", "phonopy, phonon spectrum and thermal properties from given force constants (18 atoms): 4 s on 4 vCPUs (Intel Xeon).", "phonopy, phonon density of states from given force constants (18 atoms): 2 s on 4 vCPUs (Intel Xeon).", "Together these used 5.7 vCPU-hours."]}}